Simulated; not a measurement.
{"formula": "Cu3AsO4", "space_group": "P-43m", "property": "vacancy", "of": {"defect": "O vacancy", "charge": 0}, "method": {"name": "r²SCAN supercell, relaxed in a fixed cell", "program": "dft", "known_error": "In 25 pure metals the vacancy's energy was 0.3 eV from the measured one on average and up to 1.1 eV off, and O's in twelve oxides 0.8 eV and up to 1.9; no alloy or metallic compound was checked, and of magnetic compounds only two oxides, whose O vacancies were 0.3 and 0.9 eV too high."}, "notes": ["The remaining notes are on the crystal's structure and ground state.", "r²SCAN binds monovalent Cu in oxides too weakly against divalent Cu and the metal, by about 0.1 eV for each Cu atom in our test against measurement. So it makes Cu₂O unstable against CuO and Cu, though the real one is stable.", "r²SCAN puts Cu's and Ag's filled d levels too high, so such a compound's gap is typically 0.8 to 1.5 eV too narrow, and can close."], "values": {"formation_energy_with_its_atom_put_in_its_element_eV": null, "element_as": null, "change_of_net_moment_muB": null}, "structure": {"cell": {"a": 4.577}, "sites": [["Cu", "3c", 0, 0.5, 0.5], ["As", "1a", 0, 0, 0], ["O", "4e", 0.2167, 0.2167, 0.2167]], "relaxed_in": "r²SCAN", "starting_structure": "a calculated one from the Open Quantum Materials Database"}, "ground_state": {"method": "r²SCAN", "program": "dft", "energy_above_hull_meV_per_atom": 161, "magnetic_order": "none"}, "notes_on_the_results": {"notes": ["Its energy isn't settled. Of the 34 atoms over 5.0 Å away, it moves 6 by more than the 0.5 Å that is allowed. The largest such move is Cu's 0.62 Å, so the supercell may be too small for it, or the crystal unstable. The crystal itself has a lower form, into which the defect lets it relax. With the atom put back, the supercell of 72 atoms relaxes to 41 meV per atom under the crystal, or 2.92 eV in all. There Cu has moved furthest, by 0.85 Å, and to within 0.1 Å the space group is P1. In a supercell of 72 atoms that repeats every 10.2 Å, the calculation gave 1.20 eV for the vacancy, against O₂ molecules. The vacancy is set against the supercell relaxed without it, which lies 2.92 eV under the undistorted crystal. A lone vacancy's energy in this crystal may be very different, so nothing here counts as a value. A learned potential (PET-OMat) finds the crystal itself ready to distort, as DFT does, so DFT started from the undistorted crystal. Other minima weren't looked for, and one may be lower."]}, "run_times": {"this_property": ["The learned potential PET-OMat, relaxations of a supercell with a vacancy (71 atoms, 1 defect position): 2.6 min on 16 vCPUs (AMD EPYC).", "r²SCAN relaxation in a fixed cell, 2 runs (3×3×3 k-mesh): 2.1 min (72 atoms, 8 steps) and 6.6 min (71 atoms, 9 steps) on 16 vCPUs (Intel Xeon).", "r²SCAN single point, 4 runs: from 67 s (71 atoms, 3×3×3 k-mesh, spin-polarised) to 8.4 min (71 atoms, 162 k-points) on 16 vCPUs, summing to 20 min.", "r²SCAN single point, 2 runs (8 atoms): 13 s (1,458 k-points) and 20 s (243 k-points) on 4 vCPUs (Intel Xeon).", "Together these used 8.5 vCPU-hours.", "Its runs, timed or not, include those on the perfect crystal, but not any shared ones behind its element's energy."]}}